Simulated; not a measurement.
{"series": "MoOCl4* → MoCl4* + O* on Mo(321)", "what_changes": "the layer that covers the face", "about": "These values are gathered from the members' own records, and the series may have further members that aren't given here. A pair of members is compared in the methods that have both. The methods disagree on it if two put it in opposite orders, each by more than any stated margin, and it's otherwise too close to tell if one is within that margin. Signs are counted likewise. A percentage is null where the mean size is within the margin. Agreement between methods doesn't show that they're right.", "quantities": [{"quantity": "the top above the free molecule, in eV", "methods_and_checks": ["Plane-wave PAW DFT. rev-vdW-DF2 made the structures and vibrations, from starts that learned potentials proposed, and r²SCAN+rVV10, optB88-vdW and RPBE are single points on those structures. optB88-vdW is close kin to rev-vdW-DF2, so their agreement shows little. RPBE has no dispersion, so it binds large fragments too weakly, to the slab and to each other. A star marks what is adsorbed. Energies are electronic, with no zero-point energy unless they say so. PET-MAD ran with D3 dispersion. A covered cell keeps its whole layer, and no barrier to getting through that is counted. Against 15 barriers of small molecules on Ru, Rh, Ir and NiAl, derived from measurements (three are those of functionals that match molecular beams, one of them RPBE), the mean absolute error was 0.41 eV (46% of the mean size) in rev-vdW-DF2, 0.50 (55%) in r²SCAN+rVV10, 0.35 (39%) in optB88-vdW and 0.16 (18%) in RPBE. On average rev-vdW-DF2 put the 7 from the gas 0.56 eV (77%) too low, the 5 splittings on the surface 0.29 eV (31%) too low and the 3 recombinations 0.28 eV (22%) too high. In rev-vdW-DF2, 29 differences between them of over 0.2 eV (0.87 on average) were 58% off, and 86% had the right sign. So rev-vdW-DF2 missed our pass mark (0.2 eV and 25%, with differences under 50% off and 85% right in sign). RPBE met it. Trends between faces are barely tested. No measured case had a halogen, a precursor or a large ligand, or was on Mo or a silicide. That check is of clean faces. Among spectators only two values were checked, water's binding among O on Ru and CO's barrier to burning among O on Rh (with 0.44 of a layer, against the measured 0.5), and the mean absolute error was 0.18 eV (20% of the mean size) in rev-vdW-DF2, 0.33 (37%) in r²SCAN+rVV10, 0.18 (21%) in optB88-vdW and 0.27 (30%) in RPBE. These are too few for a pass."], "members": [{"member": "none", "note": "On the lowest proposed path DFT couldn't converge this step's saddle, so the barrier is only an estimate, which may be too high or too low.", "rev-vdW-DF2": -6.59, "r²SCAN+rVV10": -7.27, "optB88-vdW": -6.53, "RPBE": -4.47}, {"member": "Al*, 6 in the cell, or 5.4 a nm²", "note": "Its own record lists doubts.", "rev-vdW-DF2": -4.75, "r²SCAN+rVV10": -5.13, "optB88-vdW": -4.86, "RPBE": -2.72}, {"member": "Si*, 6 in the cell, or 5.4 a nm²", "note": "Its own record lists doubts.", "rev-vdW-DF2": -3.89, "r²SCAN+rVV10": -4.26, "optB88-vdW": -3.82, "RPBE": -1.62}, {"member": "CH3*, 8 in the cell, or 7.2 a nm²", "note": "Its own record lists doubts. ", "r²SCAN+rVV10": -2.17, "optB88-vdW": -1.54, "RPBE": 1.58}, {"member": "CO*, 8 in the cell, or 7.2 a nm²", "note": "Its own record lists doubts. ", "rev-vdW-DF2": -4.33, "r²SCAN+rVV10": -4.64, "optB88-vdW": -4.46, "RPBE": -2.04}, {"member": "Cl*, 8 in the cell, or 7.2 a nm²", "note": "Its own record lists doubts. ", "rev-vdW-DF2": -2.86, "r²SCAN+rVV10": -3.41, "optB88-vdW": -2.51, "RPBE": 0.89}, {"member": "H*, 12 in the cell, or 10.8 a nm²", "note": "Its own record lists doubts. ", "rev-vdW-DF2": -4.83, "r²SCAN+rVV10": -5.42, "optB88-vdW": -4.61, "RPBE": -2.26}, {"member": "NH*, 12 in the cell, or 10.8 a nm²", "note": "On the lowest proposed path DFT couldn't converge this step's saddle, so the barrier is only an estimate, which may be too high or too low. Its own record lists doubts. ", "rev-vdW-DF2": -3.23, "r²SCAN+rVV10": -3.95, "optB88-vdW": -3.22, "RPBE": -1.13}, {"member": "O*, 12 in the cell, or 10.8 a nm²", "note": "On the lowest proposed path DFT found no saddle, and its start relaxed straight to the products. Its own record lists doubts. ", "rev-vdW-DF2": -2.79, "r²SCAN+rVV10": -3.29, "optB88-vdW": -2.71, "RPBE": -0.31}, {"member": "B*, 18 in the cell, or 16.2 a nm²", "note": "On the lowest proposed path DFT found no saddle, and its start relaxed straight to the products. Its own record lists doubts.", "r²SCAN+rVV10": -3.52, "optB88-vdW": -3.27, "RPBE": -1.14}]}]}